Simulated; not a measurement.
{"formula": "KRh2O4", "space_group": "Pm", "property": "plasma frequency and Fermi velocity", "method": {"name": "r²SCAN", "program": "The DFT code and BoltzTraP2 26.3.1", "known_error": "In our tests on 28 metals, its plasma frequencies missed the measured ones by 13% in the median and were mostly too high, most of all in the magnets Fe and FeSn, at 1.7 and 2.6 times the measured."}, "notes": ["BoltzTraP2 interpolated the bands from 1441 irreducible k-points. The sums over the Fermi surface are at 300 K, without spin–orbit coupling. The plasma frequency is Drude's, unscreened. All electrons are taken to have one mean free path λ, which isn't calculated. Correlations that make electrons heavier are left out.", "These are the figures of the magnetic order that is given, and can change much with that order.", "The remaining notes are on the crystal's structure and ground state.", "Without a U, r²SCAN can turn an insulating oxide or halide with moments into a metal.", "r²SCAN can give a metal moments that are too large, or that the real one lacks, and can choose the wrong order."], "caution": "Some of these results are doubtful; see the notes after them.", "values": {"plasma_frequency_eV": 1.52, "rms_fermi_velocity_1e5_m_per_s": 1.8, "resistivity_times_mean_free_path_1e-16_ohm_m2": 41.9, "lowest_plasma_frequency_eV": 0.16, "highest_plasma_frequency_eV": 2.15, "resistivity_times_mean_free_path_along_best_axis_1e-16_ohm_m2": 21.7, "resistivity_times_mean_free_path_along_worst_axis_1e-16_ohm_m2": null, "spin_polarisation_of_current_percent": 8}, "structure": {"cell": {"a": 5.275, "b": 3.105, "c": 6.41, "beta": 106.73}, "sites": [["K", "1a", 0, 0, 0], ["Rh", "1a", 0.1655, 0, 0.514], ["Rh", "1b", 0.6641, 0.5, 0.5038], ["O", "1a", 0.5553, 0, 0.6604], ["O", "1a", 0.7787, 0, 0.3509], ["O", "1b", 0.0552, 0.5, 0.6732], ["O", "1b", 0.2692, 0.5, 0.3501]], "relaxed_in": "r²SCAN", "starting_structure": "a calculated one, made by putting other elements into a structure from the Materials Project or the Crystallography Open Database and relaxing it with the learned potential PET-OMat"}, "ground_state": {"method": "r²SCAN", "program": "dft", "energy_above_hull_meV_per_atom": 30, "magnetic_order": "ferrimagnetic", "kind_of_order_is_decided_in_this_method": false}, "notes_on_the_results": {"notes": ["The plasma frequency is 2.15 eV along b, 1.51 along a and 0.16 normal to the ab plane, with a root mean square of 1.52.", "The resistivity times λ is 21.7 × 10⁻¹⁶ Ω m² along b, 40.0 along a and 2200 normal to the ab plane, with a harmonic mean of 41.9. A product of over 999 isn't given as a value, since it is only rough, and the k-mesh's noise can make it far too low.", "The mean plasma frequency is 1.11 eV for the spin of the positive moments and 1.03 eV for the spin of the negative moments, which add in squares. In these sums the two spins have 0.20 and 0.20 states per eV and atom, with root-mean-square velocities of 1.87 and 1.72 × 10⁵ m/s. With one relaxation time, the current's spin polarisation is 8%, in favour of the spin of the positive moments.", "A plasma frequency under 0.2 eV may be mostly the k-mesh's noise.", "The remaining notes are on the crystal's structure and ground state.", "Another structure of this formula, one built by analogy with a form of NaFe₂O₄, in space group Pmmn, lies 29 meV per atom below the crystal.", "The magnetic order is undecided, since the lowest states are too close to rank with confidence."]}, "run_times": {"this_property": ["r²SCAN single point with band energies, 6 runs (7 atoms, 840 k-points, spin-polarised): from 19 s (bands at 720 k-points) to 61 s (bands at 721 k-points) on 16 vCPUs, summing to 4.2 min.", "BoltzTraP2, band interpolation and Boltzmann transport, 3 runs (7 atoms, 8 bands): from 6 s (202 irreducible k-points) to 14 s (1,441 irreducible k-points) on 4 vCPUs (AMD EPYC), summing to 27 s.", "Together these used 68 vCPU-minutes."]}}